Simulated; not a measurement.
{"formula": "Na2Sr7Al6F34", "space_group": "C2/m", "property": "electric field gradients and quadrupole couplings", "method": {"name": "r²SCAN", "program": "dft", "known_error": "In our tests on 74 crystals, 83 quadrupole couplings of various elements lay typically 10% from the measured ones, and within 25% four times in five, though small ones can be far off."}, "notes": ["The gradients are for atoms at rest. Vzz is the tensor's principal value of largest size. A coupling is the size of eQVzz/h, for the isotope's tabulated quadrupole moment Q (Stone, IAEA, INDC(NDS)-0833, 2021). A site's number counts its element's sites in the structure's order.", "The remaining notes are on the crystal's structure and ground state.", "The gap of a halide in r²SCAN is typically 25 to 35% too narrow, by our tests."], "caution": "Some of these results are doubtful; see the notes after them.", "structure": {"cell": {"a": 16.051, "b": 10.803, "c": 7.238, "beta": 101.16}, "sites": [["Na", "2a", 0, 0, 0], ["Na", "2c", 0, 0, 0.5], ["Sr", "2b", 0, 0.5, 0], ["Sr", "4i", 0.2387, 0, 0.8744], ["Sr", "8j", 0.1452, 0.1993, 0.302], ["Al", "4i", 0.3304, 0, 0.4552], ["Al", "8j", 0.1102, 0.2572, 0.7994], ["F", "4i", 0.0767, 0, 0.2807], ["F", "4i", 0.254, 0, 0.2346], ["F", "4i", 0.3966, 0, 0.6847], ["F", "8j", 0, 0.2804, 0.797], ["F", "8j", 0.0944, 0.1486, 0.6092], ["F", "8j", 0.1062, 0.3826, 0.6278], ["F", "8j", 0.1157, 0.1297, 0.9647], ["F", "8j", 0.1311, 0.3678, 0.9954], ["F", "8j", 0.2221, 0.2404, 0.8122], ["F", "8j", 0.2326, 0.383, 0.4583]], "relaxed_in": "r²SCAN", "starting_structure": "a measured one from the Crystallography Open Database"}, "values": {"sites": {"Na1": {"Vzz_1e21_V_per_m2": -2.1, "asymmetry": 0.51, "isotope": "23Na", "quadrupole_coupling_size_MHz": 5.29, "highest_NQR_line_MHz": 2.76}, "Na2": {"Vzz_1e21_V_per_m2": -1.07, "asymmetry": 0.59, "isotope": "23Na", "quadrupole_coupling_size_MHz": 2.69, "highest_NQR_line_MHz": 1.42}, "Sr1": {"Vzz_1e21_V_per_m2": -6.63, "asymmetry": 0.99, "isotope": "87Sr", "quadrupole_coupling_size_MHz": 48.9, "highest_NQR_line_MHz": 7.46}, "Sr2": {"Vzz_1e21_V_per_m2": -3.13, "asymmetry": 0.87, "isotope": "87Sr", "quadrupole_coupling_size_MHz": 23.0, "highest_NQR_line_MHz": 3.59}, "Sr3": {"Vzz_1e21_V_per_m2": -5.17, "asymmetry": 0.6, "isotope": "87Sr", "quadrupole_coupling_size_MHz": 38.2, "highest_NQR_line_MHz": 6.17}, "Al1": {"Vzz_1e21_V_per_m2": -0.62, "asymmetry": 0.04, "Vzz_axis": "towards a neighbouring F", "isotope": "27Al", "quadrupole_coupling_size_MHz": 2.2, "highest_NQR_line_MHz": 0.66}, "Al2": {"Vzz_1e21_V_per_m2": 0.95, "asymmetry": 0.99, "isotope": "27Al", "quadrupole_coupling_size_MHz": 3.38, "highest_NQR_line_MHz": 0.897}, "F1": {"Vzz_1e21_V_per_m2": -1.91, "asymmetry": 0.39}, "F2": {"Vzz_1e21_V_per_m2": 6.44, "asymmetry": 0.11}, "F3": {"Vzz_1e21_V_per_m2": 6.96, "asymmetry": 0.0}, "F4": {"Vzz_1e21_V_per_m2": 6.48, "asymmetry": 0.49}, "F5": {"Vzz_1e21_V_per_m2": 5.57, "asymmetry": 0.28}, "F6": {"Vzz_1e21_V_per_m2": 9.8, "asymmetry": 0.07}, "F7": {"Vzz_1e21_V_per_m2": 4.57, "asymmetry": 0.32}, "F8": {"Vzz_1e21_V_per_m2": 5.61, "asymmetry": 0.14}, "F9": {"Vzz_1e21_V_per_m2": 6.67, "asymmetry": 0.64}, "F10": {"Vzz_1e21_V_per_m2": 4.18, "asymmetry": 0.04}}}, "ground_state": {"method": "r²SCAN", "program": "dft", "energy_above_hull_meV_per_atom": 0, "magnetic_order": "none"}, "notes_on_the_results": {"notes": ["By Löwdin's projections, Al1's p orbital along the axis of Vzz holds 0.37 electrons, and the two across it 0.37 each on average; Al2's p orbital along the axis of Vzz holds 0.37 electrons, and the two across it 0.37 each on average. These counts move charge from anions to cations, so they compare only between sites with like neighbours, and to about 0.03 electron. In our tests an imbalance of under 0.2 electron followed the gradient poorly.", "Where the asymmetry is near 1, Vzz's sign and axis say little."]}, "run_times": {"this_property": ["r²SCAN single point with electric field gradients (49 atoms, 64 k-points): 27 s on 16 vCPUs (AMD EPYC).", "r²SCAN single point (49 atoms, 64 k-points): 35 s on 16 vCPUs (AMD EPYC).", "Together these used 17 vCPU-minutes."]}}